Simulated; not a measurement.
{"material": "amorphous Sr₃₆Hf₃₅Al₂₉ oxide", "family": "amorphous high-κ oxides", "design": {"base": "Al", "second": "Sr", "second_percent": 36, "third": "Hf", "third_percent": 35, "fourth": null, "fourth_percent": 0, "nitrogen": 0}, "nominal_atomic_percent": {"Al": 11.62, "Hf": 14.03, "O": 59.92, "Sr": 14.43}, "method": "One cell of this glass, which learned potentials quenched from the melt and DFT then relaxed. One cell's values scatter about the glass's. Springs kept the hot anions from pairing. So fast a quench leaves more disorder than a real glass has, and the composition may really crystallise or unmix. VASP then calculated the cells in r²SCAN+rVV10 at one k-point, without spin. A cell counts as relaxed if no force is over 0.15 eV/Å. A learned potential proposes how the ions follow a strain or a field, and directions in which it slides are pinned. That can leave one cell's modulus a fifth too high. The moduli are Voigt's averages, an upper bound. Neighbours are counted within 1.32 times the cation's usual distance to its three nearest anions, and their means are over the cations. The mean bond length averages each kind of bond's median. The formation energy is from the elements' crystals and molecules, whose runs had their own cutoff and k-meshes, with no correction. The electrons' responses are plain r²SCAN's. The spectrum is of independent electrons on a finer mesh, with the empty bands raised by HSE06's shift. Tauc's line is fitted where α is 30,000 to 200,000 per cm, and no gap is given where it ends well below the cells' lowest transitions. The index is at 633 nm, from ε∞ in a finite field, with that spectrum's dispersion.", "check_against_measurements": {"summary": "Against measurements on dense films and bulk glasses of oxides and oxynitrides, this method's mean error, and its root-mean-square error in a change, were: density 1% low and 5% (45 cases); Young's modulus 18% low and 21% (29 cases); index 1% high and 3% (34 cases); dielectric constant κ 3% low and 37% (76 cases); Tauc gap 13% low and 23% (31 cases, and 1 with no value). Over amorphous materials of all sorts, they were 1% high and 2% for 50 bond lengths, and 1% high and 13% for 53 coordination numbers. No formation energy or thermal conductivity was compared.", "properties": {"density": {"bar": "met", "least_change_taken_as_resolved": "12%"}, "Young's modulus": {"bar": "missed, with an error in a change of 21% (23% among films), against a bar of 11% and 64% for predicting no change", "least_change_taken_as_resolved": "26%"}, "refractive index": {"bar": "missed, with an error in a change of 4.1% among films, against a bar of 3.5% and 19% for predicting no change", "least_change_taken_as_resolved": "7%"}, "dielectric constant κ": {"bar": "missed, with an error in a change of 37% (45% among films), against a bar of 15% and 90% for predicting no change", "least_change_taken_as_resolved": "57%"}, "Tauc gap": {"bar": "missed, with an error in a change of 23%, against a bar of 9% and 39% for predicting no change", "least_change_taken_as_resolved": "26%"}, "mean bond length": {"bar": "missed, with an error in a change of 2.7% among films, against a bar of 2% and 22% for predicting no change", "least_change_taken_as_resolved": "4%"}, "mean coordination number": {"bar": "missed, with an error in a change of 13% (15% among films), against a bar of 10% and 69% for predicting no change", "least_change_taken_as_resolved": "17%"}}}, "atoms_in_the_cell": {"Al": 12, "Hf": 14, "O": 61, "Sr": 15}, "density_g_per_cm3": 5.82, "youngs_modulus_gpa": 92.637, "mean_coordination": 5.585, "mean_bond_length_angstrom": 2.235, "formation_energy_ev_per_atom": -3.434, "bulk_modulus_gpa": 70.19, "shear_modulus_gpa": 36.185, "failures": [], "structure_from_the_learned_potential": {"cubic_cell_side_angstrom": 11.366, "positions_angstrom": {"Al": [[0.403, 5.692, 2.645], [8.149, 1.612, 0.775], [1.919, 6.142, 0.185], [10.832, 4.414, 5.58], [4.694, 8.663, 4.576], [1.129, 10.929, 0.491], [10.711, 8.073, 3.811], [0.022, 8.406, 10.534], [9.683, 3.056, 9.678], [10.273, 5.584, 0.074], [10.446, 10.403, 5.165], [7.06, 8.354, 6.489]], "Hf": [[3.439, 9.129, 10.649], [3.958, 3.993, 9.79], [2.972, 2.657, 3.909], [9.675, 10.649, 1.511], [2.736, 4.13, 6.829], [10.907, 1.593, 3.51], [7.231, 4.56, 10.526], [7.744, 8.634, 3.296], [5.304, 3.214, 1.126], [7.906, 5.135, 7.311], [6.558, 2.164, 7.945], [8.36, 5.509, 2.451], [2.961, 0.911, 9.291], [8.126, 10.987, 6.581]], "O": [[8.638, 0.112, 11.345], [5.825, 9.42, 3.389], [0.637, 7.465, 2.822], [3.61, 0.813, 3.56], [8.291, 3.706, 8.776], [5.411, 8.896, 11.29], [8.58, 6.01, 0.083], [7.938, 4.464, 3.956], [4.003, 8.967, 8.761], [0.051, 8.815, 5.254], [8.047, 9.197, 5.301], [3.029, 7.413, 0.244], [3.282, 4.539, 4.961], [11.037, 9.819, 0.22], [4.446, 4.529, 7.91], [3.129, 9.326, 5.067], [4.352, 7.105, 3.891], [10.063, 8.204, 9.476], [7.035, 4.306, 1.314], [6.448, 1.564, 1.28], [5.991, 3.049, 9.822], [10.348, 5.075, 1.768], [1.714, 5.151, 1.608], [1.37, 0.735, 10.62], [9.069, 0.295, 4.876], [7.506, 9.351, 7.875], [4.023, 11.151, 10.562], [0.707, 4.021, 6.807], [1.174, 2.617, 2.995], [8.234, 9.245, 1.476], [3.675, 2.684, 0.029], [10.295, 2.865, 4.909], [7.091, 6.002, 9.068], [2.371, 6.242, 7.139], [10.003, 9.706, 3.373], [0.196, 0.291, 1.852], [6.943, 6.617, 6.377], [9.27, 7.148, 3.493], [5.189, 5.017, 11.177], [10.709, 4.401, 10.245], [4.86, 1.133, 8.259], [9.759, 5.307, 6.698], [6.926, 6.881, 2.757], [6.579, 0.881, 6.139], [5.414, 8.761, 6.164], [2.584, 2.835, 8.733], [4.646, 3.461, 2.927], [2.202, 0.008, 7.757], [0.353, 0.254, 4.712], [2.516, 10.084, 1.088], [2.314, 5.083, 10.219], [0.229, 5.342, 4.334], [10.629, 1.86, 8.986], [0.236, 6.767, 11.217], [8.643, 2.942, 11.134], [1.478, 8.976, 9.805], [6.871, 3.625, 6.515], [2.757, 2.231, 5.854], [9.17, 1.313, 2.261], [7.869, 0.72, 8.368], [10.152, 10.712, 6.941]], "Sr": [[0.282, 5.836, 8.436], [1.196, 2.992, 0.284], [4.142, 0.138, 6.019], [7.867, 8.046, 10.365], [7.641, 2.164, 4.335], [10.059, 11.005, 9.336], [6.001, 10.585, 9.391], [4.86, 10.998, 1.662], [5.66, 5.222, 4.583], [2.191, 6.806, 4.783], [4.711, 6.949, 7.864], [4.95, 7.018, 1.48], [0.44, 1.554, 6.93], [1.832, 9.092, 7.372], [1.779, 10.17, 3.387]]}}, "structure_relaxed_by_dft": {"cubic_cell_side_angstrom": 11.341, "positions_angstrom": {"Al": [[0.408, 5.668, 2.638], [8.125, 1.607, 0.767], [1.922, 6.118, 0.192], [10.804, 4.408, 5.572], [4.697, 8.658, 4.571], [1.113, 10.899, 0.495], [10.697, 8.053, 3.792], [0.023, 8.371, 10.519], [9.648, 3.051, 9.649], [10.242, 5.575, 0.069], [10.413, 10.371, 5.156], [7.071, 8.344, 6.475]], "Hf": [[3.423, 9.113, 10.619], [3.947, 3.974, 9.767], [2.959, 2.664, 3.897], [9.644, 10.626, 1.499], [2.735, 4.121, 6.817], [10.863, 1.577, 3.514], [7.207, 4.557, 10.509], [7.739, 8.609, 3.286], [5.288, 3.197, 1.121], [7.887, 5.128, 7.29], [6.54, 2.178, 7.924], [8.352, 5.492, 2.443], [2.948, 0.912, 9.272], [8.114, 10.972, 6.583]], "O": [[8.613, 0.109, 11.303], [5.826, 9.411, 3.384], [0.648, 7.446, 2.802], [3.596, 0.813, 3.539], [8.253, 3.685, 8.746], [5.398, 8.879, 11.268], [8.55, 6.006, 0.095], [7.942, 4.447, 3.955], [4.0, 8.98, 8.725], [0.047, 8.795, 5.238], [8.069, 9.18, 5.293], [3.034, 7.389, 0.231], [3.27, 4.535, 4.941], [11.007, 9.783, 0.221], [4.458, 4.508, 7.89], [3.127, 9.307, 5.065], [4.353, 7.099, 3.888], [10.05, 8.149, 9.45], [7.012, 4.29, 1.315], [6.43, 1.549, 1.278], [5.975, 3.031, 9.819], [10.333, 5.044, 1.757], [1.73, 5.125, 1.615], [1.35, 0.72, 10.59], [9.049, 0.301, 4.871], [7.499, 9.328, 7.876], [4.011, 11.131, 10.549], [0.708, 4.023, 6.793], [1.155, 2.61, 2.999], [8.205, 9.219, 1.458], [3.656, 2.658, 0.016], [10.272, 2.852, 4.921], [7.08, 5.996, 9.046], [2.386, 6.238, 7.132], [9.967, 9.687, 3.361], [0.187, 0.294, 1.845], [6.919, 6.61, 6.358], [9.262, 7.128, 3.468], [5.173, 5.006, 11.149], [10.667, 4.401, 10.206], [4.836, 1.146, 8.259], [9.74, 5.305, 6.689], [6.912, 6.858, 2.768], [6.556, 0.891, 6.14], [5.431, 8.777, 6.149], [2.566, 2.831, 8.698], [4.646, 3.438, 2.928], [2.188, 0.001, 7.742], [0.349, 0.243, 4.711], [2.507, 10.051, 1.075], [2.308, 5.069, 10.193], [0.224, 5.338, 4.329], [10.611, 1.859, 8.97], [0.243, 6.743, 11.21], [8.619, 2.941, 11.11], [1.469, 8.949, 9.777], [6.846, 3.628, 6.485], [2.751, 2.227, 5.841], [9.134, 1.302, 2.254], [7.862, 0.74, 8.354], [10.138, 10.685, 6.933]], "Sr": [[0.286, 5.848, 8.42], [1.169, 2.97, 0.277], [4.127, 0.133, 6.016], [7.845, 8.049, 10.339], [7.602, 2.157, 4.319], [10.072, 10.974, 9.317], [5.991, 10.582, 9.389], [4.858, 10.968, 1.649], [5.653, 5.211, 4.572], [2.194, 6.796, 4.767], [4.722, 6.945, 7.863], [4.945, 6.999, 1.481], [0.44, 1.559, 6.912], [1.809, 9.063, 7.336], [1.788, 10.166, 3.386]]}}, "run_times": ["melt and quench on the learned potential PET-MAD-S 1.6 (with VASP's single points, to correct its pressure), 6 runs (95 to 102 atoms): 3,137 to 8,641 s each on 4 vCPUs (AMD EPYC, Intel Xeon).", "r²SCAN+rVV10 relaxation in VASP, 6 runs (95 to 102 atoms): 373 to 618 s each on 16 vCPUs (AMD EPYC, Intel Xeon).", "r²SCAN response to a field in VASP, 4 runs (100 to 102 atoms): 796 to 1,944 s each on 16 vCPUs (AMD EPYC, Intel Xeon).", "r²SCAN+rVV10 force constants in VASP, 4 runs (100 to 102 atoms): 568 to 954 s each on 16 vCPUs (AMD EPYC, Intel Xeon).", "r²SCAN+rVV10 elastic constants in VASP, 6 runs (95 to 102 atoms): 1,053 to 2,420 s each on 16 vCPUs (AMD EPYC, Intel Xeon).", "HSE06 levels in VASP, 4 runs (100 to 102 atoms): 252 to 320 s each on 16 vCPUs (AMD EPYC).", "r²SCAN optical spectrum in VASP, 4 runs (100 to 102 atoms): 383 to 1,350 s each on 16 vCPUs (AMD EPYC, Intel Xeon)."]}